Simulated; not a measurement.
{"formula": "Hf4CoPd", "space_group": "P4/mcc", "property": "magnetocrystalline anisotropy and orbital moments", "method": {"name": "r²SCAN with spin–orbit coupling, in the projected form, by second variation, summed by tetrahedra", "program": "dft", "known_error": "On 20 ferromagnetic metals in our tests, given their measured structures and orders, it had the measured easy direction for 16 and the anisotropy constant within a factor of two for 10, but another order can reverse its sign. r²SCAN has no unique form for spins that can tilt. On 60 random magnets with small cells, in the DFT code but with smearing, older PAW data and coarser k-meshes, the spin–orbit part in its multicollinear form, which we trust less, differed from the projected form's by a median of 21%, and had the other sign for 6. In the projected form, second variation came within 10% of self-consistent runs for 56 of the 58 of those that had both."}, "notes": ["With so heavy an element, second variation can be a third off a self-consistent result.", "The anisotropy is for 0 K, and includes the dipolar energy. We haven't tested the orbital moments against measurements.", "The remaining notes are on the crystal's structure and ground state.", "r²SCAN puts the magnetic metals Cr, Fe and Co too low in energy beside many of their compounds, so one that has been made can seem unstable, most of all where that element is among its competing phases."], "caution": "The crystal's structure or ground state is in some doubt; see the notes after the results.", "values": {"anisotropy_constant_MJ_per_m3": -0.15, "anisotropy_energy_meV_per_magnetic_atom": -0.1, "easy_plane_at_right_angles_to": "c", "direction_is_clear_of_the_k_point_error": true, "orbital_moments_μB": {"spins along c": {"Co": 0.038}, "spins along a": {"Co": 0.025}}}, "structure": {"cell": {"a": 6.419, "c": 5.429}, "sites": [["Hf", "8m", 0.1528, 0.3212, 0], ["Co", "2a", 0, 0, 0.25], ["Pd", "2c", 0.5, 0.5, 0.25]], "relaxed_in": "r²SCAN", "starting_structure": "a calculated one from the Alexandria database"}, "ground_state": {"method": "r²SCAN", "program": "dft", "energy_above_hull_meV_per_atom": 57, "magnetic_order": "antiferromagnetic", "kind_of_order_is_decided_in_this_method": false}, "notes_on_the_results": {"notes": ["In the calculated order, spins are opposed in all of the Co–Co pairs at 2.71 Å. The real crystal's pattern can be another.", "Spin–orbit coupling is added to the collinear state by second variation. In r²SCAN the spin moments within atomic spheres are Co ±0.45 μB.", "The spins lie in the plane at right angles to c. Along c they cost 0.102 meV per magnetic atom more, so K = −0.146 MJ/m³, to within about 0.035 from the k-points and how they are summed.", "In meV per magnetic atom, the energy along a less that along c is made of −0.054 from spin–orbit coupling in second variation with smearing, −0.047 from removing the smearing and −0.001 from the dipolar fields between the atoms (without a sample's shape). Half the change in each element's spin–orbit energy is Hf −0.061, Co +0.005, Pd +0.037. That splits what two elements cause together equally between them, and would add up to the first part if second order were exact. Here the shares add up to −0.020, which is far from it, so they are at best a rough guide to which element causes the anisotropy.", "Orbital moments are means over a site's atoms, projected on orthogonalised (Löwdin) atomic orbitals, in second variation, and positive where parallel to the atom's spin.", "The dipolar part is summed over the spin density of the run without spin–orbit coupling. It leaves out each atom's field on itself, taking an atom to be all the points that lie nearest to it.", "In its projected form, r²SCAN sees the spin density only along the direction that is being tested, so a tilt of the spins away from that direction has no exchange field.", "The moments in this calculation differ from the ground state's by up to 0.13 μB, so it may be in another electronic state, with another anisotropy.", "By the DFT code's own check, second variation's spin–orbit part may be off even in sign, through terms of higher order in the coupling or too coarse a k-mesh.", "The finest k-mesh has 864 points. The directions' energies are summed on it by tetrahedra, which have no smearing but converge more slowly with the k-mesh. The density, the spin and orbital moments and the elements' shares have a Gaussian smearing of 0.1 eV. The PAW data and the cutoff, of 561 eV, are the defaults of the DFT code.", "The remaining notes are on the crystal's structure and ground state.", "The magnetic order is undecided, since the lowest states are too close to rank with confidence. DFT often gives a metal weak moments that the real one lacks, so this one's may not be real."]}, "run_times": {"this_property": ["r²SCAN single point (24 atoms, 108 k-points, spin-polarised): 1.9 min on 16 vCPUs (Intel Xeon).", "NumPy and SciPy, dipolar sum over the spin density: 18 s on 16 vCPUs (Intel Xeon).", "r²SCAN single point with force-theorem magnetic anisotropy, continued from the converged state (24 atoms, 108 k-points, 864-point k-mesh for the non-self-consistent bands, spin-polarised): 13 min on 16 vCPUs (Intel Xeon).", "Together these used 4.0 vCPU-hours."]}}